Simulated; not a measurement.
{"formula": "(N2H6)Cl2", "space_group": "Pa-3", "property": "spin–orbit splittings at the band edges", "method": {"name": "r²SCAN with spin–orbit coupling", "program": "dft", "known_error": "In our tests on 11 semiconductors with no atom heavier than tellurium, r²SCAN's split-off energies were typically 5% under the measured ones (in Carrier and Wei, arXiv:cond-mat/0403409), while its gaps are usually too narrow, and its spin splittings have had only one test against measurement (Sakano et al., arXiv:1205.3005)."}, "notes": ["The bands, and so the gap, were made self-consistent with spin–orbit coupling, with no atom moved.", "The crystal has an inversion, which with time reversal keeps every level twofold, so no band's spins are split.", "The remaining notes are on the crystal's structure and ground state.", "In a crystal of molecules, the gap in r²SCAN+rVV10 was typically 35 to 45% narrower than by G₀W₀ in our tests."], "caution": "The crystal's structure or ground state is in some doubt; see the notes after the results.", "structure": {"cell": {"a": 7.811}, "sites": [["N", "8c", 0.0532, 0.0532, 0.0532], ["H", "24d", 0.0257, 0.6402, 0.3811], ["Cl", "8c", 0.278, 0.278, 0.278]], "relaxed_in": "r²SCAN+rVV10", "starting_structure": "a measured one from the Crystallography Open Database"}, "values": {"r²SCAN_gap_without_the_coupling_eV": 6.07, "r²SCAN_gap_with_the_coupling_eV": 6.07, "valence_top_at": "X", "conduction_bottom_at": "Γ", "valence_spin_splitting_meV": 0, "valence_spin_splitting_coefficient_α_eV_Å": 0, "conduction_spin_splitting_meV": 0, "conduction_spin_splitting_coefficient_α_eV_Å": 0}, "ground_state": {"method": "r²SCAN+rVV10", "program": "dft", "energy_above_hull_meV_per_atom": 116, "magnetic_order": "none"}, "notes_on_the_results": {"notes": ["Without the coupling, neither edge is a threefold level that lies clear of the other bands, so no split-off energy is given.", "The remaining notes are on the crystal's structure and ground state.", "Learned potentials relaxed some other structures of this formula and put them higher, and DFT didn't calculate them, so one may still be lower."]}, "run_times": {"this_property": ["r²SCAN single point (40 atoms, 3×3×3 k-mesh): 7 s on 4 vCPUs (AMD EPYC).", "r²SCAN single point (40 atoms, 5×5×5 k-mesh): 7 s on 16 vCPUs (AMD EPYC).", "r²SCAN single point with band energies, 2 runs (40 atoms, 3×3×3 k-mesh): 6 s (bands at 18 k-points) and 8 s (bands at 23 k-points) on 16 vCPUs (AMD EPYC).", "r²SCAN+SOC single point with band energies (40 atoms, 3×3×3 k-mesh, with a search for the band edges over many further k-points): 11 s on 16 vCPUs (AMD EPYC).", "Together these used 9.0 vCPU-minutes."]}}